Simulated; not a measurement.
{"material": "amorphous Hf₀.₉Be₀.₁O₁.₉ on monolayer MoSe₂", "family": "amorphous insulators on monolayer channels", "design": {"channel": "MoSe2", "host": "Hf", "guest": "Be", "share": 0.1, "nitrogen": 0}, "what": "one cell of amorphous Hf₀.₉Be₀.₁O₁.₉", "formula": "Be4Hf32O68", "method": "Quenched from the melt with the learned potential PET-MAD, which also gave the vibrations, and relaxed with its cell in r²SCAN (our DFT code). The gap with vibrations is from one snapshot, so its difference from the gap at rest is noisy. A gap is at Γ. It passes over one filled level for every 20 anions, and up to as many empty ones that are spread over fewer than ten atoms. The optical permittivity is from r²SCAN in VASP.", "check_against_measurements": {"summary": "This method failed its check, against 20 barriers for holes by photoemission on MoS₂ and WS₂ of one or more layers. A change of insulator was 1.31 eV off (root mean square), where 0.5 was allowed and predicting no change gives 1.28. The values were 1.0 eV off, and the worst, one each of TiO₂ and ZnO, 2.5 eV. Three changes of channel on silica were 0.95 eV off, against 0.57. Six conduction edges by internal photoemission were from 0.4 eV too low to 1.4 eV too high. These figures are from before hydrogen was tethered to the anions in the melt. The channel's gap, which the barrier for electrons subtracts, is unchecked, as are the density, the permittivity and the bonds.", "properties": {}}, "caveats": ["By our own rule, a cell is partly crystallised if its cations' strongest Bragg peak is over half a perfect crystal's. Glassy ones have 0.15 to 0.4 of it, and some lie between.", "The hybrid's gaps of these glasses can miss those of real films by about 2 eV either way. Silica's is 9.9 eV against a measured 8.9 (Afanas'ev and Stesmans, 2000)."], "quench_ps": 13.8, "partly_crystallised": false, "density_g_cm3": 8.607, "optical_permittivity_zz": 4.025, "gap_ev": {"r2scan": 4.615, "hse06": 5.696, "dielectric_dependent_pbe0": 6.445, "dielectric_dependent_pbe0_with_vibrations": 6.21}, "cations": {"Be": {"anions_around": 3.75, "median_bond_angstrom": 1.62}, "Hf": {"anions_around": 6.469, "median_bond_angstrom": 2.11}}, "largest_force_left_ev_angstrom": 0.057, "structure_from_learned_potential": {"lattice_angstrom": [[10.972, 0.0, 0.0], [0.0, 10.972, 0.0], [0.0, 0.0, 10.972]], "sites_fractional": [["Be", 0.0995, 0.9112, 0.4616], ["Hf", 0.66, 0.3173, 0.0608], ["O", 0.0082, 0.0084, 0.507], ["O", 0.1336, 0.6588, 0.8597], ["O", 0.2062, 0.1636, 0.1847], ["O", 0.406, 0.3325, 0.7988], ["O", 0.6781, 0.3581, 0.3836], ["Hf", 0.2011, 0.303, 0.3357], ["O", 0.2829, 0.6733, 0.6113], ["Hf", 0.8701, 0.6557, 0.3235], ["Be", 0.2544, 0.0134, 0.7529], ["O", 0.5234, 0.0352, 0.0797], ["Hf", 0.3603, 0.5461, 0.1085], ["Hf", 0.1811, 0.999, 0.0482], ["Be", 0.4461, 0.3008, 0.9276], ["Hf", 0.0658, 0.717, 0.0314], ["O", 0.4811, 0.3403, 0.5444], ["O", 0.8213, 0.6772, 0.5177], ["O", 0.3656, 0.1096, 0.72], ["O", 0.488, 0.419, 0.0089], ["O", 0.3048, 0.4367, 0.4147], ["Hf", 0.0754, 0.4845, 0.8123], ["Hf", 0.4022, 0.1434, 0.1677], ["O", 0.7539, 0.9667, 0.4757], ["Hf", 0.6755, 0.3047, 0.5634], ["O", 0.3512, 0.7147, 0.3815], ["O", 0.4372, 0.7366, 0.1702], ["Hf", 0.7407, 0.1423, 0.8383], ["O", 0.1306, 0.1037, 0.7384], ["O", 0.295, 0.9822, 0.8992], ["O", 0.7932, 0.2177, 0.9915], ["O", 0.4366, 0.9858, 0.5168], ["O", 0.7306, 0.8368, 0.6756], ["O", 0.636, 0.691, 0.0088], ["Hf", 0.0179, 0.1802, 0.5824], ["O", 0.1531, 0.3306, 0.8845], ["Hf", 0.7667, 0.9592, 0.2807], ["Hf", 0.4714, 0.0488, 0.8911], ["O", 0.0239, 0.5923, 0.659], ["O", 0.6035, 0.0441, 0.7513], ["O", 0.2292, 0.2241, 0.5517], ["O", 0.8893, 0.7029, 0.9451], ["Hf", 0.6525, 0.6501, 0.6151], ["Hf", 0.8615, 0.5274, 0.0183], ["O", 0.9782, 0.8652, 0.719], ["O", 0.3279, 0.9634, 0.1668], ["O", 0.812, 0.1369, 0.2724], ["Hf", 0.5445, 0.5667, 0.8907], ["O", 0.9416, 0.6417, 0.1574], ["O", 0.5376, 0.7837, 0.5341], ["O", 0.5008, 0.5642, 0.7063], ["O", 0.0268, 0.3516, 0.6636], ["O", 0.7465, 0.8911, 0.1102], ["Hf", 0.8871, 0.8562, 0.5507], ["O", 0.5717, 0.2086, 0.9226], ["Hf", 0.1229, 0.7474, 0.6937], ["Hf", 0.7422, 0.8016, 0.8868], ["O", 0.3764, 0.2129, 0.352], ["O", 0.5983, 0.1429, 0.5341], ["O", 0.5628, 0.8853, 0.9109], ["Hf", 0.3674, 0.5113, 0.5852], ["O", 0.8933, 0.4665, 0.8317], ["O", 0.2614, 0.3912, 0.1614], ["Hf", 0.535, 0.6908, 0.3358], ["O", 0.3557, 0.1971, 0.999], ["O", 0.7412, 0.4808, 0.6246], ["O", 0.7031, 0.6491, 0.2834], ["O", 0.0258, 0.3289, 0.2057], ["O", 0.2349, 0.4508, 0.6908], ["Hf", 0.9925, 0.0129, 0.8355], ["Hf", 0.3403, 0.8295, 0.5257], ["Hf", 0.5693, 0.8523, 0.0979], ["O", 0.6993, 0.4525, 0.9305], ["O", 0.06, 0.7836, 0.5138], ["O", 0.7189, 0.2971, 0.7433], ["O", 0.0411, 0.4917, 0.0053], ["O", 0.8545, 0.2817, 0.5155], ["O", 0.927, 0.488, 0.3917], ["O", 0.4876, 0.5264, 0.2404], ["O", 0.689, 0.6512, 0.7924], ["O", 0.2246, 0.9082, 0.3991], ["O", 0.0442, 0.2506, 0.4099], ["Hf", 0.269, 0.8075, 0.2417], ["Hf", 0.8736, 0.3029, 0.3143], ["Be", 0.765, 0.4187, 0.8005], ["Hf", 0.2512, 0.272, 0.7437], ["O", 0.8915, 0.8391, 0.3424], ["O", 0.1111, 0.8612, 0.1559], ["O", 0.2116, 0.6555, 0.14], ["O", 0.5396, 0.2696, 0.1982], ["O", 0.5936, 0.8776, 0.292], ["O", 0.8197, 0.9747, 0.8876], ["Hf", 0.4055, 0.1632, 0.5371], ["Hf", 0.5002, 0.3838, 0.3507], ["O", 0.0802, 0.8837, 0.9372], ["O", 0.7947, 0.4097, 0.1553], ["Hf", 0.1276, 0.2946, 0.0646], ["O", 0.5354, 0.5576, 0.4702], ["Hf", 0.9173, 0.4746, 0.5717], ["Hf", 0.6129, 0.96, 0.5859], ["O", 0.242, 0.894, 0.6723], ["O", 0.063, 0.1241, 0.9882], ["O", 0.3868, 0.6221, 0.9498], ["O", 0.8915, 0.1237, 0.719]]}, "structure_after_r2scan": {"lattice_angstrom": [[11.006, -0.158, -0.117], [-0.158, 10.905, -0.28], [-0.117, -0.28, 10.999]], "sites_fractional": [["Be", 0.0974, 0.9057, 0.4655], ["Hf", 0.6625, 0.328, 0.0636], ["O", 0.0079, 0.0039, 0.5089], ["O", 0.1265, 0.6577, 0.8644], ["O", 0.21, 0.1626, 0.173], ["O", 0.4273, 0.356, 0.8104], ["O", 0.6785, 0.3602, 0.3891], ["Hf", 0.1964, 0.2991, 0.3246], ["O", 0.2782, 0.6727, 0.6109], ["Hf", 0.8641, 0.6401, 0.3203], ["Be", 0.2559, 0.0199, 0.7536], ["O", 0.527, 0.0432, 0.0787], ["Hf", 0.3571, 0.5469, 0.1072], ["Hf", 0.1836, 0.002, 0.0445], ["Be", 0.4578, 0.3058, 0.9347], ["Hf", 0.0619, 0.7235, 0.0322], ["O", 0.4815, 0.3385, 0.5473], ["O", 0.8233, 0.6645, 0.5174], ["O", 0.3741, 0.1141, 0.7238], ["O", 0.4978, 0.4245, 0.0225], ["O", 0.3018, 0.4317, 0.4138], ["Hf", 0.0787, 0.4781, 0.8094], ["Hf", 0.4073, 0.1505, 0.1608], ["O", 0.7559, 0.9658, 0.4723], ["Hf", 0.6752, 0.3013, 0.5624], ["O", 0.3445, 0.7146, 0.3765], ["O", 0.4295, 0.7318, 0.1718], ["Hf", 0.7485, 0.1474, 0.8386], ["O", 0.1349, 0.1062, 0.7409], ["O", 0.2965, 0.9869, 0.8975], ["O", 0.8051, 0.2406, 0.9884], ["O", 0.4335, 0.9821, 0.5172], ["O", 0.7297, 0.8352, 0.6587], ["O", 0.6134, 0.6942, 0.0131], ["Hf", 0.027, 0.1797, 0.5858], ["O", 0.1665, 0.3328, 0.8834], ["Hf", 0.768, 0.9497, 0.2816], ["Hf", 0.4765, 0.0499, 0.8872], ["O", 0.034, 0.5873, 0.6571], ["O", 0.6079, 0.0414, 0.7493], ["O", 0.2322, 0.2179, 0.5622], ["O", 0.8835, 0.7004, 0.9578], ["Hf", 0.6524, 0.6543, 0.6207], ["Hf", 0.8666, 0.5199, 0.017], ["O", 0.975, 0.8598, 0.7168], ["O", 0.3354, 0.9592, 0.1586], ["O", 0.8129, 0.1283, 0.2727], ["Hf", 0.5373, 0.5591, 0.8858], ["O", 0.9467, 0.6368, 0.1599], ["O", 0.5326, 0.7816, 0.5303], ["O", 0.4975, 0.5734, 0.7018], ["O", 0.0234, 0.3541, 0.6625], ["O", 0.7353, 0.8858, 0.1039], ["Hf", 0.8847, 0.8515, 0.547], ["O", 0.5805, 0.2117, 0.9238], ["Hf", 0.1215, 0.7485, 0.6991], ["Hf", 0.7379, 0.8062, 0.9149], ["O", 0.375, 0.2105, 0.348], ["O", 0.5956, 0.1389, 0.529], ["O", 0.558, 0.8871, 0.9115], ["Hf", 0.3621, 0.5146, 0.5828], ["O", 0.8956, 0.4727, 0.8262], ["O", 0.2567, 0.3919, 0.1566], ["Hf", 0.5306, 0.691, 0.3384], ["O", 0.3669, 0.2032, 0.9926], ["O", 0.7375, 0.4825, 0.6377], ["O", 0.6956, 0.6484, 0.2851], ["O", 0.0285, 0.3218, 0.2109], ["O", 0.2423, 0.446, 0.6928], ["Hf", 0.9926, 0.013, 0.8312], ["Hf", 0.3333, 0.8269, 0.5257], ["Hf", 0.5491, 0.8558, 0.0991], ["O", 0.7001, 0.4579, 0.9269], ["O", 0.0608, 0.7791, 0.5161], ["O", 0.7233, 0.2937, 0.7403], ["O", 0.0397, 0.4708, 0.0051], ["O", 0.8542, 0.2809, 0.5138], ["O", 0.9287, 0.4812, 0.3943], ["O", 0.4773, 0.525, 0.2463], ["O", 0.683, 0.6633, 0.8001], ["O", 0.2196, 0.9082, 0.4003], ["O", 0.0481, 0.2433, 0.4112], ["Hf", 0.266, 0.8113, 0.2403], ["Hf", 0.879, 0.2967, 0.3199], ["Be", 0.764, 0.4266, 0.7913], ["Hf", 0.2739, 0.2764, 0.7528], ["O", 0.8875, 0.8264, 0.3422], ["O", 0.1111, 0.8698, 0.1535], ["O", 0.2063, 0.6581, 0.1343], ["O", 0.5434, 0.2765, 0.1987], ["O", 0.5908, 0.8801, 0.2895], ["O", 0.8216, 0.9788, 0.8905], ["Hf", 0.4026, 0.1609, 0.5284], ["Hf", 0.5014, 0.3881, 0.3554], ["O", 0.0791, 0.8836, 0.9321], ["O", 0.7971, 0.4215, 0.163], ["Hf", 0.1179, 0.2994, 0.0568], ["O", 0.5335, 0.5564, 0.4693], ["Hf", 0.9119, 0.4763, 0.5737], ["Hf", 0.6135, 0.9589, 0.58], ["O", 0.2407, 0.8969, 0.6725], ["O", 0.064, 0.1244, 0.9836], ["O", 0.377, 0.605, 0.9443], ["O", 0.8962, 0.1232, 0.72]]}, "run_times": ["r²SCAN and HSE06 on the channel in our DFT code, 2 runs (3 to 12 atoms): 10 to 58 s each on 16 vCPUs (AMD EPYC).", "melt, quench and vibrations of the glass with PET-MAD, 6 runs (104 atoms): 2,281 to 2,843 s each on 4 vCPUs (AMD EPYC).", "r²SCAN relaxation of the glass in our DFT code, 6 runs (104 atoms): 133 to 531 s each on 16 vCPUs (AMD EPYC).", "levels of the glass in our DFT code, once with HSE06 and twice with dielectric-dependent PBE0, 6 runs (104 atoms): 481 to 760 s each on 16 vCPUs (AMD EPYC).", "melt and quench of the film with PET-MAD, 16 runs (131 atoms): 1,726 to 3,492 s each on 4 vCPUs (AMD EPYC).", "relaxation of the sheet on the film with PET-MAD and D3, 16 runs (167 atoms): 483 to 1,497 s each on 4 vCPUs (AMD EPYC).", "r²SCAN+rVV10 relaxation of the stack in our DFT code, 16 runs (167 atoms): 100 to 223 s each on 16 vCPUs (AMD EPYC, Intel Xeon)."]}